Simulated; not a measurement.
{"formula": "BaGaSbF", "space_group": "P4/nmm", "property": "optical response and colour of a metal", "method": {"name": "r²SCAN+rVV10", "program": "dft", "known_error": "In our tests on 21 metals, its reflectance near 633 nm missed the measured one by 4 percentage points in the median, but by 19 to 28 in copper, TiN and AuAl₂, and in an earlier test by 38 in VN."}, "notes": ["The spectrum is that of independent particles, without local fields or spin–orbit coupling. The free electrons' damping isn't calculated, but taken as 0.1 eV. The transitions between bands are smeared by 0.1 eV, and their lifetimes, which would smooth peaks and dips, are left out.", "A reflectance is a flat surface's at normal incidence, and the colour is that of its mirror reflection in daylight. They and ε are means over polarisations. The film is free-standing and has that mean ε, and the sunlight is AM1.5G. The sphere is far smaller than the wavelength, and a value for a range is a mean over photon energy. The dip is the lowest clear local minimum from 390 to 750 nm, and its place is only rough.", "The lowest plasmon is taken as the first energy at which ε₁ rises through zero with an ε₂ under 2, or under 5 if that zero is sharp. The strongest peak of energy loss can lie far higher."], "structure": {"origin_choice": 2, "cell": {"a": 4.839, "c": 8.3}, "sites": [["Ba", "2c", 0.25, 0.25, 0.3567], ["Ga", "2a", 0.75, 0.25, 0], ["Sb", "2c", 0.25, 0.25, 0.8366], ["F", "2b", 0.75, 0.25, 0.5]], "relaxed_in": "r²SCAN+rVV10", "starting_structure": "a calculated one from the Alexandria database"}, "values": {"unscreened_plasma_energy_of_free_electrons_eV": 4.39, "least_unscreened_plasma_energy_over_polarisations_eV": 1.12, "polarisation_of_plasmon_and_onset": "across c", "lowest_plasmon_eV": 1.36, "interband_onset_eV": 1.39, "width_of_clear_window_above_plasmon_eV": 0.03, "reflectance_percent": {"450 nm": 31, "550 nm": 44, "633 nm": 36, "650 nm": 34}, "permittivity_at_633_nm": {"ε1": 10, "ε2": 8.9}, "dip_in_reflectance": {"wavelength_nm": 440, "reflectance_percent": 30}, "interband_ε2": {"0.5 eV": 0.38, "0.75 eV": 0.23, "1 eV": 0.16, "1.25 eV": 0.22, "1.5 eV": 1.9, "2 eV": 10, "3 eV": 6.3, "5 eV": 8.6}, "colour_CIELAB": {"L*": 70, "a*": -8, "b*": 12, "C*": 14}, "sunlight_absorbed_by_an_opaque_piece_percent": 58, "daylight_through_a_10_nm_film_percent": 40, "width_of_hyperbolic_range_eV": 0.87, "absorption_of_a_small_sphere_in_water_um2_per_um3": {"400 to 700 nm": 13, "700 to 1350 nm": 9.8}, "mean_interband_ε2_from_800_to_2500_nm": 0.46}, "ground_state": {"method": "r²SCAN+rVV10", "program": "dft", "energy_above_hull_meV_per_atom": 59, "magnetic_order": "none"}, "notes_on_the_results": {"notes": ["The free electrons' plasma energy is 4.39 eV (5.3 across c and 1.1 along c). The plasmon is given for light polarised across c, where the crystal conducts best. With the transitions between bands, the lowest plasmon lies at 1.36 eV, where that polarisation's ε₁ rises through zero and ε₂, with the free electrons' part, is 1.8. By axis, the lowest plasmons are: 1.36 eV across c and none under 8 eV (a zero at 0.38 eV is too damped) along c.", "Up to 8 eV, the mean ε₂ of the transitions between bands has local peaks of 13 at 2.1 eV and 15 at 4.2 eV. For light polarised across c, the ε₂ of the transitions between bands first reaches 1 at 1.39 eV. It stays under 1 from the plasmon up to 1.39 eV, which is a clear window of 0.03 eV, less than the transitions are smeared by.", "At 633 nm, by axis, ε is 11 + 13i across c and 9.5 + 1.3i along c. Depending on the polarisation, it reflects 41% across c and 26% along c, a contrast of 15 points.", "Between 0.5 and 5 eV, a small sphere of it in water absorbs with its most prominent peak at 1.27 eV, where its cross-section for each volume is 56 μm² per μm³ and ε is −3.4 + 1.6i for the polarisation that absorbs most. By 5 eV that cross-section has risen further, to 70. The sphere's plasmon needs ε₁ near −3.5 and a small ε₂.", "From 0.44 eV to 1.31 eV the crystal is hyperbolic: ε₁ is negative for one polarisation and positive for another, and in both larger in size than ε₂. The loss matters least at 0.85 eV, where ε is −27 + 4.7i across c and 6.4 + 0.47i along c. Its lower end is set by the positive ε₁, and just beyond it ε is 1.8 + 1.9i along c. Its upper end is set by the negative ε₁, and just beyond it ε is −1.5 + 1.6i across c."]}, "run_times": {"this_property": ["r²SCAN+rVV10 single point with independent-particle optics (8 atoms, 294 k-points, 147-point k-mesh for the optics, 111 bands, k·p interpolation between the k-points): 51 s on 4 vCPUs (AMD EPYC)."]}}